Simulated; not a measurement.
{"formula": "Mg3Pt3In2", "space_group": "P6_3/mcm", "property": "orbital make-up of the electronic states", "method": {"name": "r²SCAN, with Löwdin's projections of the states", "program": "our DFT code", "known_error": "In our tests on 61 crystals, our DFT code and VASP agreed within 0.05 eV on a centre and 1 point on a share nine times in ten, but another choice of orbitals often changes a share by 10 to 60% of itself, and typically moves a centre by 0.1 eV, or by 0.3 for an early metal's d and 0.7 for a metal's p."}, "notes": ["Our DFT code projects the states on free atoms' orbitals, made orthogonal by Löwdin's method, and our own script averages over energy, so counts and shares are approximate.", "A shell's centre is the mean energy of the middle 80% of its filled states, over all its element's atoms, and its marks are the means around their 10% and 90% points. Its count includes its share of the bonds, so a formally empty shell has one too.", "Energies are from the Fermi level, and states are counted down to −12 eV, or −17 for In 5s and In 5p. A shell may have gaps between its marks, so its centre is a mean and needn't be a level. Weight in a distant band can pull a mark far out, and the centre too.", "Densities of states are of both spins, and are converged to about 5%, except beside narrow peaks and in dips. Those at the Fermi level are averaged over about 0.1 eV, so beside a steep edge they take in its tail.", "These states are calculated without spin–orbit coupling, which would split In 5p and Pt 5d."], "caution": "Some of these results are doubtful; see the notes after them.", "structure": {"cell": {"a": 7.859, "c": 5.62}, "sites": [["Mg", "6g", 0.2572, 0, 0.25], ["Pt", "6g", 0.6155, 0, 0.25], ["In", "4d", "1/3", "2/3", 0]], "relaxed_in": "r²SCAN", "starting_structure": "a calculated one from the Alexandria database"}, "values": {"filled_shells": {"Pt 5d": {"electrons_per_atom": 9.3, "centre_eV": -3.21, "lower_mark_eV": -4.4, "upper_mark_eV": -1.9}, "In 5s": {"electrons_per_atom": 1.2, "centre_eV": -6.56, "lower_mark_eV": -9.4, "upper_mark_eV": -1.4}, "In 5p": {"electrons_per_atom": 2.5, "centre_eV": -4.11, "lower_mark_eV": -7.5, "upper_mark_eV": -0.7}}, "states_at_the_fermi_level_per_eV_per_atom": 0.35, "mean_states_per_eV_per_atom_in_ranges_from_the_fermi_level": {"−1.5 to 0 eV": 0.37, "−0.3 to 0 eV": 0.37, "0 to 0.3 eV": 0.35, "0 to 1.5 eV": 0.29}, "shares_at_the_fermi_level_percent": {"In 5p": 27, "Pt 5d": 20, "In 5s": 7, "the rest": 46}, "states_at_the_fermi_level_per_eV_per_atom_of_its_element": {"Pt 5d": 0.19, "In 5s": 0.096, "In 5p": 0.37}}, "ground_state": {"method": "r²SCAN", "program": "our DFT code", "energy_above_hull_meV_per_atom": 121, "magnetic_order": "none"}, "notes_on_the_results": {"notes": ["Within 1.5 eV of the Fermi level the density of states, per eV and atom and averaged over about 0.1 eV, is highest (0.47) at the lower end of that range. Within 1.5 eV of the Fermi level it is lowest (0.23) at the upper end of that range.", "The rest of the states lies in shells that aren't named, such as most elements' outer s, or in no orbital, as between the atoms. At the Fermi level it is so large that the named shells are a poor description. Most metals' empty p shells aren't projected on, so their neighbours' counts and shares take in part of that weight."]}, "run_times": {"this_property": ["Our DFT code, r²SCAN single point with density of states (16 atoms, 175 k-points, 1,200-point k-mesh for the density of states): 46 s on 16 vCPUs (Intel Xeon)."]}}